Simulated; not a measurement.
{"formula": "K3Nb2AsSe11", "space_group": "Cc", "property": "the gap in a hybrid made for molecules, with unscreened exchange at long range", "method": {"name": "a long-range corrected hybrid, starting from the crystal as relaxed in r²SCAN+rVV10", "program": "dft", "settings": {"hybrid": "CAM-B3LYP"}, "run_in": "CAM-B3LYP", "as_run": ["The DFT code calculated the crystal as relaxed in r²SCAN+rVV10, with no atom moved, in CAM-B3LYP, which has 19% exact exchange at short range and 65% at long range, with parameters fitted to molecules."], "in_general": "CAM-B3LYP (Yanai et al., 2004) and LC-ωPBE (Vydrov and Scuseria, 2006) lack a crystal's screening. Spin–orbit coupling and zero-point motion are left out. Allowing for those, in our tests CAM-B3LYP's gaps were 1 to 3 eV too wide in semiconductors and main-group oxides, and LC-ωPBE's 4 to 5, reaching 5 and 7 with partly filled d shells. CAM-B3LYP was within about 1 eV in alkali halides and alkaline-earth fluorides. The DFT code gives the levels and the moments. Our own scripts find the band edges, taking levels between the k-mesh's points from a like hybrid of shorter range."}, "notes": ["The DFT code calculated the crystal as relaxed in r²SCAN+rVV10, with no atom moved, in CAM-B3LYP, which has 19% exact exchange at short range and 65% at long range, with parameters fitted to molecules."], "structure": {"cell": {"a": 14.928, "b": 12.868, "c": 9.944, "beta": 100.68}, "sites": [["K", "4a", 0, 0.0687, 0], ["K", "4a", 0.1174, 0.4192, 0.7527], ["K", "4a", 0.2453, 0.0758, 0.6643], ["Nb", "4a", 0.1996, 0.2265, 0.2715], ["Nb", "4a", 0.3851, 0.2927, 0.0865], ["As", "4a", 0.4619, 0.1501, 0.8164], ["Se", "4a", 0.0391, 0.1704, 0.6717], ["Se", "4a", 0.0881, 0.3115, 0.0707], ["Se", "4a", 0.1184, 0.3494, 0.4265], ["Se", "4a", 0.127, 0.0751, 0.3305], ["Se", "4a", 0.2031, 0.2017, 0.0107], ["Se", "4a", 0.2995, 0.4658, 0.0251], ["Se", "4a", 0.3088, 0.4064, 0.2503], ["Se", "4a", 0.3334, 0.2465, 0.4824], ["Se", "4a", 0.3695, 0.1548, 0.293], ["Se", "4a", 0.393, 0.3168, 0.8251], ["Se", "4a", 0.3957, 0.0916, 0.0096]], "relaxed_in": "r²SCAN+rVV10", "starting_structure": "a measured one from the Crystallography Open Database"}, "values": {"band_gap_by_CAM-B3LYP_in_eV": 4.59}, "notes_on_the_results": {"notes": ["Band gap (CAM-B3LYP): 4.59 eV, indirect, from a point near k = (0.41, 0, 0.27) to a point near k = (0.85, 0, −0.54). At their nearest, the two edges' k-points lie 0.24 Å⁻¹ apart. The least direct gap is 4.66 eV, at a point near k = (0.76, 0.06, −0.59). r²SCAN+rVV10's own gap is 1.42 eV, from a point near k = (0, 0.6, 0) to a point near k = (0.85, 0, −0.54), and its least direct gap is 1.49 eV. Here k is in the reciprocal axes of the conventional cell."]}, "run_times": {"this_calculation": ["CAM-B3LYP single point (34 atoms, 9 k-points): 2.9 min on 32 vCPUs (AMD EPYC).", "The DFT code, double-range-separated hybrid single point with band energies (34 atoms, 9 k-points, bands at 9 k-points): 11 min on 32 vCPUs (Intel Xeon).", "Together these used 7.5 vCPU-hours."]}}